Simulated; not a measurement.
{"formula": "CaNi4B", "space_group": "P6/mmm", "property": "orbital make-up of the electronic states", "method": {"name": "r²SCAN, with Löwdin's projections of the states", "program": "our DFT code", "known_error": "In our tests on 61 crystals, our DFT code and VASP agreed within 0.05 eV on a centre and 1 point on a share nine times in ten, but another choice of orbitals often changes a share by 10 to 60% of itself, and typically moves a centre by 0.1 eV, or by 0.3 for an early metal's d and 0.7 for a metal's p."}, "notes": ["Our DFT code projects the states on free atoms' orbitals, made orthogonal by Löwdin's method, and our own script averages over energy, so counts and shares are approximate.", "A shell's centre is the mean energy of the middle 80% of its filled states, over all its element's atoms, and its marks are the means around their 10% and 90% points. Its count includes its share of the bonds, so a formally empty shell has one too.", "Energies are from the Fermi level, and states are counted down to −12 eV, or −17 for B 2p. A shell may have gaps between its marks, so its centre is a mean and needn't be a level. Weight in a distant band can pull a mark far out, and the centre too.", "Densities of states are of both spins, and are converged to about 5%, except beside narrow peaks and in dips. Those at the Fermi level are averaged over about 0.1 eV, so beside a steep edge they take in its tail.", "The rest of the states lies in shells that aren't named, such as most elements' outer s, or in no orbital, as between the atoms. Most metals' empty p shells aren't projected on, so their neighbours' counts and shares take in part of that weight.", "The empty d shell of Ca is projected on for the shares, and not for the counts.", "The d shell of Ca is wide enough to take in part of the neighbours' states, so its weight at the Fermi level can be too high."], "values": {"filled_shells": {"Ni 3d": {"electrons_per_atom": 8.9, "centre_eV": -1.83, "lower_mark_eV": -3.6, "upper_mark_eV": -0.4}, "B 2p": {"electrons_per_atom": 2.8, "centre_eV": -4.28, "lower_mark_eV": -6.4, "upper_mark_eV": -1.5}}, "states_at_the_fermi_level_per_eV_per_atom": 0.52, "mean_states_per_eV_per_atom_in_ranges_from_the_fermi_level": {"−1.5 to 0 eV": 1.78, "−0.3 to 0 eV": 1.3, "0 to 0.3 eV": 0.37, "0 to 1.5 eV": 0.38}, "shares_at_the_fermi_level_percent": {"Ni 3d": 78, "B 2p": 6, "Ca 3d": 4, "the rest": 12}, "states_at_the_fermi_level_per_eV_per_atom_of_its_element": {"Ca 3d": 0.13, "Ni 3d": 0.61, "B 2p": 0.18}}, "structure": {"cell": {"a": 4.995, "c": 6.776}, "sites": [["Ca", "1a", 0, 0, 0], ["Ca", "1b", 0, 0, 0.5], ["Ni", "2c", "1/3", "2/3", 0], ["Ni", "6i", 0.5, 0, 0.2946], ["B", "2d", "1/3", "2/3", 0.5]], "relaxed_in": "r²SCAN", "starting_structure": "a measured one from the Crystallography Open Database"}, "ground_state": {"method": "r²SCAN", "program": "our DFT code", "energy_above_hull_meV_per_atom": 0, "magnetic_order": "none"}, "notes_on_the_results": {"notes": ["Within 1.5 eV of the Fermi level the density of states, per eV and atom and averaged over about 0.1 eV, is highest (2.50) at −1.15 eV. Within 1.5 eV of the Fermi level it is lowest (0.24) at +1.20 eV."]}, "run_times": {"this_property": ["Our DFT code, r²SCAN single point with density of states, 2 runs (12 atoms, 384 k-points, 2,250-point k-mesh for the density of states): 12 to 19 s each on 16 vCPUs (AMD EPYC).", "Of these, the runs added for the analysis of the shells (methods run: r²SCAN) used 3.2 vCPU-minutes.", "Of these, the runs added for the analysis of the Fermi level (methods run: r²SCAN) used 5.1 vCPU-minutes.", "A calculation may also rest on runs that weren't added for it."]}}